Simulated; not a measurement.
{"title": "Selective deposition: HfCl₄ [hafnium tetrachloride] on a layer of the inhibitor IiPr [1,3-diisopropylimidazol-2-ylidene] on bare Ru(0001)", "layer": {"each_molecule_binds_by": "IiPr → C₉H₁₅N₂* + ½ H₂", "molecules_in_the_full_cell": 3, "molecules_per_nm2": 1.9, "note": "The layer is taken as given here, whether or not it would form and last at a process's temperature."}, "notation": "A star marks what is bound to the surface, and an inhibitor's group is written as its formula in square brackets.", "series": [{"series": "Selective deposition: HfCl₄ [hafnium tetrachloride] on a layer of IiPr [1,3-diisopropylimidazol-2-ylidene] on each surface", "what_changes": "the surface"}, {"series": "Selective deposition: each precursor on a layer of IiPr [1,3-diisopropylimidazol-2-ylidene] on bare Ru(0001)", "what_changes": "the precursor"}, {"series": "Selective deposition: HfCl₄ [hafnium tetrachloride] on a layer of each inhibitor on bare Ru(0001)", "what_changes": "the inhibitor"}], "method": {"slab": "The slab was cut from the bulk crystal, with 4 atomic layers. The lowest 2 are held at the bulk's places. Its pattern was then repeated in a wider cell. Learned potentials proposed the layer's packing. For this record DFT relaxed all but the 50 held atoms of the slab's 178 (Ru₁₀₀C₂₇H₄₅N₆), in a periodic cell of 13.49 by 13.49 Å at 120° (1.57 nm²) that is 27.5 Å high. Those atoms and that height are the full layer's.", "dft": "Plane-wave PAW DFT, with a cutoff of 510 eV (around which the plane waves fade out), a 2×2 mesh of k-points shifted from Γ by 0.5 and 0.5 of a step, Gaussian smearing of 0.2 eV and a dipole correction. Each gas is one molecule in a box, at the same cutoff. Structures were converged on r²SCAN+rVV10's own forces, to 0.05 eV/Å, or at worst 0.1, unless a doubt says otherwise, by our optimiser, in which a learned potential only chooses the next point. Each energy is then a single point with a search for lower electronic states, magnetic ones included. The values in optB88-vdW and rev-vdW-DF2 are such single points on r²SCAN+rVV10's structures, and not those methods' own minima or saddles.", "search": "The structures were proposed by the potential PET-MAD (PET-MAD-S 1.6, learned from r²SCAN without spin), with D3(BJ) added. For binding, the whole precursor was dropped on the layer from up to 32 starts, and the lowest were briefly annealed with the layer. A reaction's own start counts as bound too, unless the potential's way in to it has a hump that would hinder it. A lower start behind such a hump is noted, or listed as a reaction if it binds by over 1.8 eV. Each search's energies count from the lowest, in DFT, of a few forms of the layer alone, among them any lower one that it had itself made. These reactions were searched, unless a note says otherwise: the sort that is fastest on the clean face and up to two others, at the roomiest places that the layer leaves, and the likeliest of a few sorts of attack on the inhibitor. For each, the precursor was lowered into the layer from up to 32 starts, held with its bonds half made, and annealed. The lowest structures were climbed to saddles, or scanned along those bonds. Where the top was low, the precursor was also drawn back out by stages, to look for a higher point on its way in. DFT then converged the best path's top and its products, but didn't follow the path between them. A saddle has a negative curvature in DFT along the reacting bonds, and may have soft unstable motions besides. Where none was reached, the top is a structure that springs held, without the springs' energy, which can lie above or below the true saddle. Where the way in has a top too, the values are for the one whose free energy at 500 K is estimated to be higher, and each rate takes whichever is higher by its own method and temperature. A second learned potential also annealed some of the best structures, and its structure is used where DFT found that clearly lower. A lower pose or path, or another reaction altogether, may exist.", "warnings": "The optimiser's points go through the program's interface for dynamics, which can warn of a trajectory's energy whenever the search jumps to an unrelated structure. A real change of electronic state at a given structure shows against its single point, and is then listed as a doubt.", "states": "All of these are r²SCAN+rVV10's, unless a key names another method. An atom's number is its place in the cell, and a bonded neighbour is any atom within about 1.3 times the sum of the covalent radii, which at a saddle can be a mere contact. Energies count from the surface before the step, with any arriving gas far away. The dipole is the whole cell's, and is positive where its positive end is on top. The room above a site is the mean distance to the inhibitors' nearest heavy atom from points 1.5, 3 and 4.5 Å above it, each counted up to 6 Å. Positions are those of the precursor and the atoms that hold it, with the vacuum along +z.", "rates": "Rates are by transition-state theory, from each named method's energies on r²SCAN+rVV10's structures, with a value for each temperature. The spread is the range of the methods' logarithms. rev-vdW-DF2 and optB88-vdW are close kin, so their agreement shows little. Gases are ideal, with their translation, rigid rotation, symmetry number and spin. Vibrations from the clean face are r²SCAN+rVV10's harmonic ones for the same sort of state without the inhibitor, so they leave out any entropy that crowding takes. Estimated vibrations come from a rule of ours, which turns a gas's rigid motions into soft vibrations and is fitted to calculated ones, so their prefactors are only typical ones. On 919 calculated states, most of them outside that fit, it misses the free energy's thermal part by 12% on average (about 13-fold in a rate at 280 °C), and by far more with bulky ligands, so it's shifted to match a like calculated state where there is one. Every site is taken to cover 0.2 nm², to match the calculated one, to ignore its neighbours and to trap each molecule that strikes it while it's empty. Desorption follows from that by detailed balance. “At once” marks a constant over kT/h, about 10¹³ s⁻¹, where this theory fails and no spread is given. A reaction's rate is how fast an unreacted site is converted for good, if that were its only reaction. A product can fall back until its by-product leaves, or until a further step uses it up, which is assumed to take a second. Only the time that a site spends unreacted is counted, so a rate can exceed that step's. The rate includes the wait for a molecule, so it can't exceed the collisions, and methods that all reach that limit may still differ on the barrier. Tunnelling, other conformers and a weakly bound molecule's free gliding are left out, so the spread isn't the whole error. These are single steps on an ideal face, and not rates of growth."}, "known_errors": ["This method's transition states missed our check against measurements: r²SCAN+rVV10 put 18 of 19, mostly of small molecules on silicon and metals, lower against the gas than experiments do, and was off by 0.38 eV on average (76% of their mean size, or 3.7 decades in a rate at 250 °C), and rev-vdW-DF2 by 0.30 eV (59%). A second check judged r²SCAN+rVV10's mean errors by pass marks that we fixed beforehand. Its measurements are mostly of small molecules, and its desorptions mostly of weakly bound ones, near 200 K. The 55 free-energy barriers to desorption from metals were 22% off, mostly too high, which passes, but is no better than guessing one value for all (rev-vdW-DF2 was 30% off, mostly too low, and misses). Without Au and Ag r²SCAN+rVV10's error is 32%, which would miss. The 31 on bare oxides and graphite were 18% off, which passes (rev-vdW-DF2 was 29% off, and misses). The 20 prefactors of desorption were 1.5 decades off, mostly too high, which only just passes, but is no better than guessing one value for all. The 16 free-energy barriers to a first reaction on metals were 26% off, mostly too low, which misses (rev-vdW-DF2 was 26% off, mostly too low, and misses). The 14 free-energy barriers to a layer's decomposition on metals were 51% off, mostly too high, which misses, and is no better than guessing one value for all (rev-vdW-DF2 was 50% off, and misses). The worst was four times too high, in a perfect layer that left its fragments no free site, and 3 more layers gave no value. The 10 chances that a precursor reacts at a collision were 4.2 decades off, too high in 8, which misses, and is no better than guessing one value for all (rev-vdW-DF2 was 4.0 decades off, too high in 8, and misses). About half of those references are our estimates from the dose that saturates a face, whereas the calculation is for its best site. The 12 chances that H₂ or CH₄ reacts at a collision with a metal were 1.6 decades off, too high in 12, which passes (rev-vdW-DF2 was 1.0 decades off, too high in 10, and passes). The 43 full layers' densities were 27% off, which misses. On metals the outcome was right for 42 of 43 molecules that react on heating, and 18 of 27 that leave whole, which misses. Another 5 of its slowest cases hadn't ended. No rate was checked for a precursor of Mo, Ru or Hf, on a native oxide, or for any precursor on a layer.", "The layer is one packing in a small periodic cell, on an ideal slab, and a missing molecule repeats in every cell. A real layer has a range of gaps, and boundaries and dirt, and can spread aside to make room. A co-reactant can also change it, as by hydrolysing a silane's remaining ligands. So these numbers don't say whether a real film grows. No barrier in a layer has been checked against a measurement.", "Forty cases on layers were searched again, from another seed and with twice the effort. In r²SCAN+rVV10, 76 bound states moved by 0.06 eV on average (5% of the binding), and three were lower by 0.2 to 0.9 eV. 126 reactions' tops moved by 0.15 eV (13% of their mean distance from the gas's level): 12 were lower by 0.2 to 1.3 eV, and 14 higher by 0.2 to 1.0. So the fastest rate at 250 °C moved over a hundredfold on 17 of 75 faces. Both searches share their potentials and their rules for sites, and can miss the same path.", "Outside the rates, energies are electronic ones, extrapolated to no smearing, with no zero-point, thermal or entropy terms and no spin–orbit coupling. They hold for this slab and coverage, and the slab's size wasn't varied for this case.", "These are calculated steps on ideal slabs, and no forecast of whether or where a film grows, even where the methods agree. A rule that we built on such steps called 22 of 50 published cases of selective deposition rightly (44%), where always saying “no selectivity” gets 25."], "on_the_full_layer": {"the_layer_alone": {"room_above_the_roomiest_site_Å": 2.7, "work_function_eV": 2.59, "dipole_e_Å": 2.23}, "binding": {"value": {"quantity": "adsorption energy of the whole precursor, which is negative where it binds", "eV": {"r²SCAN+rVV10": -0.49, "optB88-vdW": -0.61, "rev-vdW-DF2": -0.42}, "agreement": "The slab's 3 methods with dispersion agree on the sign, and span 0.19 eV, or 39% of r²SCAN+rVV10's value."}, "held_by": "no bond or hydrogen bond, going by distances", "shortest_distances_Å": {"its Hf to an inhibitor's C": 3.69}, "height_of_its_Hf_above_the_undisturbed_layer's_highest_heavy_atom_Å": 2.3, "bader_charge_of_the_bound_molecule_e": -0.09}, "reactions": [{"sort": "scission of its Hf–Cl bond", "equation": "HfCl₄ → HfCl₃* + Cl*", "outcome": "DFT converged a saddle.", "doubts": ["Some of these results are doubtful; see the notes after them."], "values": [{"quantity": "energy of the saddle, from the layer and the gas apart", "eV": {"r²SCAN+rVV10": 0.66, "optB88-vdW": 0.97, "rev-vdW-DF2": 1.06}, "agreement": "The slab's 3 methods with dispersion agree on the sign, and span 0.40 eV, or 61% of r²SCAN+rVV10's value."}, {"quantity": "barrier, from the bound precursor to the saddle", "eV": {"r²SCAN+rVV10": 1.16, "optB88-vdW": 1.57, "rev-vdW-DF2": 1.48}, "agreement": "The slab's 3 methods with dispersion span 0.41 eV, or 35% of r²SCAN+rVV10's value."}, {"quantity": "that top less the same reaction's on the clean face, each from its own reactants apart, in its own cell and at its own best site, which needn't be the same one", "eV": {"r²SCAN+rVV10": 3.48, "optB88-vdW": 3.21, "rev-vdW-DF2": 3.38}, "agreement": "The slab's 3 methods with dispersion agree on the sign, and span 0.27 eV, or 8% of r²SCAN+rVV10's value."}, {"quantity": "reaction energy with all the products on the surface, from the layer and the gas apart", "eV": {"r²SCAN+rVV10": -0.93, "optB88-vdW": -0.56, "rev-vdW-DF2": -0.46}, "agreement": "The slab's 3 methods with dispersion agree on the sign, and span 0.47 eV, or 51% of r²SCAN+rVV10's value."}], "states": [{"state": "the reaction's top", "energy_eV": 0.66, "lengths_Å": {"Hf179–Cl183": 2.94, "Hf179–Ru86": 2.53, "Cl183–Ru99": 2.62}, "height_of_its_Hf_above_the_undisturbed_layer's_highest_heavy_atom_Å": -2.3, "bonded_neighbours_Å": {"Ru86": "9 Ru at 2.52 to 2.81, Hf179 2.53, Cl181 2.61", "Ru99": "9 Ru at 2.55 to 2.72, Cl183 2.62", "Hf179": "H120 2.00, H175 2.29, C108 2.40, Cl180 2.52, Cl182 2.57, Cl181 2.64, Cl183 2.94, Ru86 2.53, Ru95 2.70, Ru91 3.08, Ru90 3.17", "Cl183": "Ru95 2.44, Ru99 2.62, Ru100 2.69, Hf179 2.94"}, "bader_charges_e": {"Ru86": -0.14, "Ru99": 0.06, "Hf179": 1.99, "Cl183": -0.58}, "work_function_eV": 3.09, "dipole_e_Å": 1.76}, {"state": "the products on the surface", "energy_eV": -0.93, "lengths_Å": {"Hf179–Cl183": 4.66, "Hf179–Ru86": 2.57, "Cl183–Ru99": 2.42}, "height_of_its_Hf_above_the_undisturbed_layer's_highest_heavy_atom_Å": -2.2, "bonded_neighbours_Å": {"Ru86": "9 Ru at 2.52 to 2.75, Hf179 2.57", "Ru99": "Cl183 2.42, 9 Ru at 2.57 to 2.73", "Hf179": "H173 2.20, H172 2.25, C160 2.38, Cl182 2.41, Cl180 2.48, Cl181 2.51, Ru86 2.57, Ru90 2.85, Ru81 2.97", "Cl183": "Ru99 2.42, Ru94 2.77"}, "bader_charges_e": {"Ru86": -0.24, "Ru99": 0.12, "Hf179": 2.06, "Cl183": -0.6}, "work_function_eV": 3.11, "dipole_e_Å": 1.75}], "positions_Å": {"the reaction's top": "Ru81 10.83 3.12 12.28; Ru82 8.08 3.12 12.27; Ru86 9.39 5.41 12.21; Ru87 6.72 5.44 12.29; Ru90 12.15 5.42 12.34; Ru95 10.82 7.83 12.35; Ru99 12.14 10.15 12.28; Ru100 9.46 10.12 12.30; Hf179 9.99 6.38 14.47; Cl180 9.87 5.98 16.95; Cl181 8.09 4.56 14.31; Cl182 11.33 4.19 14.45; Cl183 10.89 9.19 14.38"}, "notes_on_the_results": {"doubts": ["Its saddle wasn't followed down to the reactants and the products.", "The search moved inhibitors by up to 2.4 Å across the face, and the energies include that. No barrier to those moves was calculated, so the layer may block more than this shows."]}}, {"sort": "an attack at the N that anchors the inhibitor, with a ligand going to the face's Ru", "equation": "[C₉H₁₅N₂]* + HfCl₄ → Cl* + [C₉H₁₅N₂]HfCl₃*", "outcome": "DFT converged a saddle, which in the learned potential leads from the whole precursor to the products. On the way in between the inhibitors, the potential found no hump that lay above both its own top of the reaction and a level 1.1 eV under the gas.", "values": [{"quantity": "energy of the saddle, from the layer and the gas apart", "eV": {"r²SCAN+rVV10": 1.36, "optB88-vdW": 1.63, "rev-vdW-DF2": 1.66}, "agreement": "The slab's 3 methods with dispersion agree on the sign, and span 0.30 eV, or 22% of r²SCAN+rVV10's value."}, {"quantity": "barrier, from the bound precursor to the saddle", "eV": {"r²SCAN+rVV10": 1.85, "optB88-vdW": 2.24, "rev-vdW-DF2": 2.08}, "agreement": "The slab's 3 methods with dispersion span 0.39 eV, or 21% of r²SCAN+rVV10's value."}, {"quantity": "reaction energy with all the products on the surface, from the layer and the gas apart", "eV": {"r²SCAN+rVV10": -0.2, "optB88-vdW": 0.13, "rev-vdW-DF2": 0.1}, "agreement": "The slab's 3 methods with dispersion disagree on the sign, and span 0.33 eV, or 165% of r²SCAN+rVV10's value."}], "states": [{"state": "the reaction's top", "energy_eV": 1.36, "lengths_Å": {"Hf179–N158": 2.31, "Hf179–Cl180": 3.02, "Cl180–Ru84": 3.17}, "height_of_its_Hf_above_the_undisturbed_layer's_highest_heavy_atom_Å": -0.1, "bonded_neighbours_Å": {"Ru84": "9 Ru at 2.57 to 2.73", "N158": "C157 1.48, C159 1.48, C162 1.49, Hf179 2.31", "Hf179": "N156 2.30, N158 2.31, Cl182 2.38, Cl183 2.39, Cl181 2.40, Cl180 3.02, C163 2.43, C162 2.44", "Cl180": "Hf179 3.02"}, "bader_charges_e": {"Ru84": 0.05, "N158": -1.1, "Hf179": 2.41, "Cl180": -0.69}, "work_function_eV": 4.35, "dipole_e_Å": 0.67}, {"state": "the products on the surface", "energy_eV": -0.2, "lengths_Å": {"Hf179–N158": 2.18, "Hf179–Cl180": 5.51, "Cl180–Ru84": 2.53}, "height_of_its_Hf_above_the_undisturbed_layer's_highest_heavy_atom_Å": 0.2, "bonded_neighbours_Å": {"Ru84": "Cl180 2.53, 9 Ru at 2.55 to 2.72", "N158": "C162 1.47, C157 1.48, C159 1.48, Hf179 2.18", "Hf179": "N158 2.18, N156 2.24, Cl181 2.36, Cl182 2.39, Cl183 2.40, C157 2.37", "Cl180": "Ru83 2.43, Ru79 2.47, Ru84 2.53"}, "bader_charges_e": {"Ru84": 0.1, "N158": -1.16, "Hf179": 2.33, "Cl180": -0.53}, "work_function_eV": 4.25, "dipole_e_Å": 0.76}]}], "rates": {"celsius": [150, 250, 350], "gas_pressure_Pa": 10, "log10_collisions_with_a_site_per_second": [4.2, 4.1, 4.1], "the_whole_molecule": {"vibrations": "estimated", "entropy_of_adsorption_J_per_mol_K_at_250_C_and_1_bar": -164, "desorption": {"log10_prefactor_per_second_at_250_C": 16.5, "arrhenius_activation_energy_eV_at_250_C": {"r²SCAN+rVV10": 0.38, "optB88-vdW": 0.49}, "log10_rate_constant_per_second": {"r²SCAN+rVV10": [11.9, 12.8, "at once"], "rev-vdW-DF2": [12.8, "at once", "at once"], "optB88-vdW": [10.6, 11.7, 12.5], "spread": [2.2, null, null]}}, "log10_share_of_sites_taken_if_it_did_not_react": {"r²SCAN+rVV10": [-7.8, -8.7, -9.3], "rev-vdW-DF2": [-8.6, -9.4, -9.9], "optB88-vdW": [-6.4, -7.6, -8.4], "spread": [2.2, 1.8, 1.5]}}, "reactions": [{"equation": "HfCl₄ → HfCl₃* + Cl*", "vibrations": "from the clean face and estimated", "over_its_transition_state_from_the_bound_molecule": {"log10_prefactor_per_second_at_250_C": 12.0, "arrhenius_activation_energy_eV_at_250_C": {"r²SCAN+rVV10": 1.15, "rev-vdW-DF2": 1.47, "optB88-vdW": 1.57}, "log10_rate_constant_per_second": {"r²SCAN+rVV10": [-1.7, 0.9, 2.7], "rev-vdW-DF2": [-5.5, -2.2, 0.1], "optB88-vdW": [-6.7, -3.1, -0.7], "spread": [5.0, 4.0, 3.4]}}, "log10_reverse_rate_constant_per_second": {"r²SCAN+rVV10": [-6.4, -2.8, -0.4], "rev-vdW-DF2": [-5.5, -2.0, 0.3], "optB88-vdW": [-5.6, -2.2, 0.2], "spread": [0.9, 0.8, 0.7]}, "log10_chance_that_a_colliding_molecule_reacts_before_it_leaves": {"r²SCAN+rVV10": [-13.6, -11.9, -10.9], "rev-vdW-DF2": [-18.3, -15.7, -14.3], "optB88-vdW": [-17.2, -14.8, -13.6], "spread": [4.7, 3.8, 3.4]}, "log10_rate_per_site_per_second_if_it_were_the_only_reaction": {"r²SCAN+rVV10": [-9.5, -7.8, -6.8], "rev-vdW-DF2": [-14.2, -11.6, -10.3], "optB88-vdW": [-13.1, -10.7, -9.5], "spread": [4.7, 3.8, 3.5]}}, {"equation": "[C₉H₁₅N₂]* + HfCl₄ → Cl* + [C₉H₁₅N₂]HfCl₃*, where the inhibitor's group is in square brackets", "vibrations": "estimated", "over_its_transition_state_from_the_bound_molecule": {"log10_prefactor_per_second_at_250_C": 12.0, "log10_rate_constant_per_second": {"r²SCAN+rVV10": [-10.0, -5.8, -3.0], "rev-vdW-DF2": [-12.7, -8.0, -4.8], "optB88-vdW": [-14.6, -9.5, -6.1], "spread": [4.6, 3.7, 3.1]}}, "log10_rate_per_site_per_second_if_it_were_the_only_reaction": {"r²SCAN+rVV10": [-17.8, -14.5, -12.5], "rev-vdW-DF2": [-21.3, -17.4, -14.9], "optB88-vdW": [-21.1, -17.2, -15.0], "spread": [3.5, 2.9, 2.5]}}]}}, "on_the_layer_with_one_molecule_missing": {"the_layer_alone": {"room_above_the_roomiest_site_Å": 4.2, "work_function_eV": 3.06, "dipole_e_Å": 1.84}, "binding": {"value": {"quantity": "adsorption energy of the whole precursor, which is negative where it binds", "eV": {"r²SCAN+rVV10": -3.26, "optB88-vdW": -2.83, "rev-vdW-DF2": -2.74}, "agreement": "The slab's 3 methods with dispersion agree on the sign, and span 0.52 eV, or 16% of r²SCAN+rVV10's value."}, "held_by": "bonding of its Hf to the face's Ru and bonding of its Cl to the face's Ru", "shortest_distances_Å": {"its Cl to the face's Ru": 2.5, "its Hf to the face's Ru": 2.51}, "height_of_its_Hf_above_the_undisturbed_layer's_highest_heavy_atom_Å": -1.8, "bader_charge_of_the_bound_molecule_e": -0.58}, "reactions": [{"sort": "scission of its Hf–Cl bond", "equation": "HfCl₄ → HfCl₃* + Cl*", "outcome": "DFT converged a saddle, which in the learned potential leads from the whole precursor to the products. On the way in between the inhibitors, the potential found no hump that lay above both its own top of the reaction and a level 1.1 eV under the gas.", "values": [{"quantity": "energy of the saddle, from the layer and the gas apart", "eV": {"r²SCAN+rVV10": -3.15, "optB88-vdW": -2.74, "rev-vdW-DF2": -2.65}, "agreement": "The slab's 3 methods with dispersion agree on the sign, and span 0.50 eV, or 16% of r²SCAN+rVV10's value."}, {"quantity": "barrier, from the bound precursor to the saddle", "eV": {"r²SCAN+rVV10": 0.12, "optB88-vdW": 0.09, "rev-vdW-DF2": 0.09}, "agreement": "The slab's 3 methods with dispersion span 0.03 eV, or 25% of r²SCAN+rVV10's value."}, {"quantity": "that top less the same reaction's on the clean face, each from its own reactants apart, in its own cell and at its own best site, which needn't be the same one", "eV": {"r²SCAN+rVV10": -0.33, "optB88-vdW": -0.49, "rev-vdW-DF2": -0.33}, "agreement": "The slab's 3 methods with dispersion agree on the sign, and span 0.16 eV, or 48% of r²SCAN+rVV10's value."}, {"quantity": "reaction energy with all the products on the surface, from the layer and the gas apart", "eV": {"r²SCAN+rVV10": -3.23, "optB88-vdW": -2.78, "rev-vdW-DF2": -2.73}, "agreement": "The slab's 3 methods with dispersion agree on the sign, and span 0.50 eV, or 15% of r²SCAN+rVV10's value."}], "states": [{"state": "the reaction's top", "energy_eV": -3.15, "lengths_Å": {"Hf153–Cl155": 3.73, "Hf153–Ru78": 3.32, "Cl155–Ru79": 2.87}, "height_of_its_Hf_above_the_undisturbed_layer's_highest_heavy_atom_Å": -1.8, "bonded_neighbours_Å": {"Ru78": "Cl155 2.43, 9 Ru at 2.58 to 2.75, Hf153 3.32", "Ru79": "9 Ru at 2.55 to 2.74", "Hf153": "Cl154 2.38, Cl157 2.38, Cl156 2.42, Ru82 2.50, Ru77 3.10, Ru78 3.32", "Cl155": "Ru78 2.43, Ru99 2.43"}, "bader_charges_e": {"Ru78": 0.03, "Ru79": 0.04, "Hf153": 2.06, "Cl155": -0.54}, "work_function_eV": 3.55, "dipole_e_Å": 1.39}, {"state": "the products on the surface", "energy_eV": -3.23, "lengths_Å": {"Hf153–Cl155": 3.5, "Hf153–Ru78": 3.19, "Cl155–Ru79": 3.59}, "height_of_its_Hf_above_the_undisturbed_layer's_highest_heavy_atom_Å": -1.8, "bonded_neighbours_Å": {"Ru78": "Cl155 2.44, 9 Ru at 2.59 to 2.77, Hf153 3.19", "Ru79": "9 Ru at 2.55 to 2.74", "Hf153": "Cl154 2.38, Cl157 2.39, Cl156 2.43, Ru82 2.50, Ru77 3.12, Ru78 3.19", "Cl155": "Ru78 2.44, Ru99 2.46, Ru98 2.60"}, "bader_charges_e": {"Ru78": -0.01, "Ru79": -0.01, "Hf153": 2.06, "Cl155": -0.53}, "work_function_eV": 3.57, "dipole_e_Å": 1.37}], "positions_Å": {"the reaction's top": "Ru77 9.48 0.75 12.39; Ru78 6.73 0.77 12.32; Ru79 4.06 0.81 12.30; Ru82 8.08 3.16 12.31; Ru99 5.41 -1.55 12.28; Hf153 8.31 2.46 14.70; Cl154 9.71 3.99 15.85; Cl155 5.80 -0.27 14.31; Cl156 9.46 0.34 14.93; Cl157 6.33 2.58 16.02"}}], "not_searched": ["No further reaction was searched, since in the learned potential the precursor reacts freely with the face itself."], "rates": {"celsius": [150, 250, 350], "gas_pressure_Pa": 10, "log10_collisions_with_a_site_per_second": [4.2, 4.1, 4.1], "the_whole_molecule": {"vibrations": "estimated", "entropy_of_adsorption_J_per_mol_K_at_250_C_and_1_bar": -186, "desorption": {"log10_prefactor_per_second_at_250_C": 17.6, "arrhenius_activation_energy_eV_at_250_C": {"r²SCAN+rVV10": 3.2, "rev-vdW-DF2": 2.68, "optB88-vdW": 2.77}, "log10_rate_constant_per_second": {"r²SCAN+rVV10": [-20.6, -13.2, -8.3], "rev-vdW-DF2": [-14.3, -8.2, -4.1], "optB88-vdW": [-15.4, -9.1, -4.8], "spread": [6.3, 5.0, 4.2]}}, "log10_share_of_sites_taken_if_it_did_not_react": {"r²SCAN+rVV10": [0.0, 0.0, 0.0], "rev-vdW-DF2": [0.0, 0.0, 0.0], "optB88-vdW": [0.0, 0.0, 0.0], "spread": [0.0, 0.0, 0.0]}}, "reactions": [{"equation": "HfCl₄ → HfCl₃* + Cl*", "note": "By r²SCAN+rVV10 at 150 °C its product mostly falls back, so its rate rests on the assumed further step, and would be higher if that is quicker, as when its parts move apart on the metal or one of them desorbs.", "vibrations": "from the clean face and estimated", "over_its_transition_state_from_the_bound_molecule": {"log10_prefactor_per_second_at_250_C": 13.1, "arrhenius_activation_energy_eV_at_250_C": {"r²SCAN+rVV10": 0.16, "rev-vdW-DF2": 0.13, "optB88-vdW": 0.14}, "log10_rate_constant_per_second": {"r²SCAN+rVV10": [11.2, 11.5, 11.8], "rev-vdW-DF2": [11.5, 11.8, 12.0], "optB88-vdW": [11.5, 11.8, 12.0], "spread": [0.3, 0.3, 0.2]}}, "log10_reverse_rate_constant_per_second": {"r²SCAN+rVV10": [11.5, 11.7, 11.8], "rev-vdW-DF2": [11.6, 11.8, 11.9], "optB88-vdW": [12.0, 12.1, 12.1], "spread": [0.5, 0.4, 0.3]}, "log10_rate_of_first_reaching_its_product_per_site_per_second": {"r²SCAN+rVV10": [4.2, 4.1, 4.1], "rev-vdW-DF2": [4.2, 4.1, 4.1], "optB88-vdW": [4.2, 4.1, 4.1], "spread": [0.0, 0.0, 0.0]}, "log10_rate_per_site_per_second": {"r²SCAN+rVV10": [-0.3, -0.1, 0.0], "rev-vdW-DF2": [-0.1, 0.1, 0.1], "optB88-vdW": [-0.5, -0.3, -0.2], "spread": [0.4, 0.4, 0.3]}}]}}, "run_times": ["annealing of the layer with the learned potential PET-MAD and D3(BJ), 2 runs (152 to 178 atoms): 323 to 371 s each on 16 vCPUs (Intel Xeon).", "search for the precursor's poses on the layer with the learned potential PET-MAD and D3(BJ), 2 runs (157 to 183 atoms): 740 to 795 s each on 16 vCPUs (AMD EPYC).", "search for the precursor's reaction in the layer with the learned potential PET-MAD and D3(BJ), 3 runs (157 to 183 atoms): 2,138 to 2,985 s each on 16 vCPUs (AMD EPYC, Intel Xeon).", "r²SCAN+rVV10 relaxation of a molecule in the DFT code, with the learned potential PET-MAD choosing the steps (5 atoms): 25 s on 8 vCPUs (AMD EPYC).", "r²SCAN+rVV10 single point of a molecule in the DFT code, with a search for lower electronic states (5 atoms): 30 s on 8 vCPUs (AMD EPYC).", "r²SCAN+rVV10 relaxation, with the learned potential PET-MAD choosing the steps, 14 runs (152 to 183 atoms): 136 to 3,126 s each on 16 vCPUs (AMD EPYC, Intel Xeon).", "anneals by molecular dynamics, and relaxations with a learned potential, and not DFT, 8 runs (157 to 183 atoms): 68 to 317 s each on one shared H100.", "r²SCAN+rVV10 single point, with a search for lower electronic states, 10 runs (152 to 183 atoms): 2,365 to 5,571 s each on 16 vCPUs (AMD EPYC, Intel Xeon).", "r²SCAN+rVV10 search for a saddle in the DFT code, with the learned potential PET-MAD choosing the steps, 5 runs (157 to 183 atoms): 746 to 2,911 s each on 16 vCPUs (AMD EPYC, Intel Xeon).", "rev-vdW-DF2 single point, with a search for lower electronic states, 10 runs (152 to 183 atoms): 493 to 3,602 s each on 16 vCPUs (AMD EPYC, Intel Xeon).", "optB88-vdW single point, with a search for lower electronic states, 10 runs (152 to 183 atoms): 707 to 3,214 s each on 16 vCPUs (AMD EPYC, Intel Xeon).", "rev-vdW-DF2 single point of a molecule in the DFT code, with a search for lower electronic states (5 atoms): 24 s on 8 vCPUs (AMD EPYC).", "optB88-vdW single point of a molecule in the DFT code, with a search for lower electronic states (5 atoms): 24 s on 8 vCPUs (AMD EPYC)."]}